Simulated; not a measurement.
{"material": "amorphous Sc₀.₇Nb₀.₃O₁.₈ on Si", "family": "amorphous insulators on silicon, germanium and other cubic channels", "design": {"channel": "Si", "host": "Sc", "guest": "Nb", "share": 0.3, "nitrogen": 0}, "what": "one cell of amorphous Sc₀.₇Nb₀.₃O₁.₈", "formula": "Nb11Sc25O65", "method": "Quenched from the melt with the learned potential PET-MAD, which also gave the vibrations, and relaxed with its cell in r²SCAN (our DFT code). The gap with vibrations is from one snapshot, so its difference from the gap at rest is noisy. A gap is at Γ. It passes over one filled level for every 20 anions, and up to as many empty ones that are spread over fewer than ten atoms. The number of empty levels that are passed over is 0 in r²SCAN, 0 in HSE06, and in dielectric-dependent PBE0 0 at rest and 1 in the snapshot. So those four gaps may not all end on the same level. With no empty level passed over in each, and the same filled ones, the gaps would be 3.58, 4.64, 5.30 and 4.91 eV. Our DFT code is version 0.2.0, and VASP is version 6.6.1, in our patched build r10. PET-MAD gives forces in two ways, as the gradient of its energy and by a quicker direct prediction, which needn't agree with it. This cell was quenched with the gradient, and the glasses in the method's own check against measurements with the direct forces. The optical permittivity is from r²SCAN in VASP.", "check_against_measurements": {"summary": "This method failed its check, against internal photoemission from one group on 12 channels and photoemission from seven groups on silicon. Between channels, a change in the insulator's conduction edge over the channel's valence edge was 0.68 eV off (root mean square), where 0.5 was allowed and predicting no change gives 0.70. A change of insulator was 0.69 eV off for electrons, against 0.64, and 0.87 for holes, against 0.92. Without silica, both were about twice as far off as predicting no change. Against internal photoemission, the conduction edges of insulators other than silica lay 0.5 eV too low on silicon, on average, and 0.5 eV too high on germanium. Barriers for holes were 0.7 eV too high on average, and Al₂O₃'s and HfO₂'s on silicon 0.9 to 2.3 eV too high. Nine of the alloy channels weren't compared, SiGe among them. The channel's gap, which the barrier for electrons subtracts, is unchecked, as are the density, the permittivity and the bonds.", "properties": {}}, "caveats": ["By our own rule, a cell is partly crystallised if its cations' strongest Bragg peak is over half a perfect crystal's. Glassy ones have 0.15 to 0.4 of it, and some lie between.", "The hybrid's gaps of these glasses can miss those of real films by about 2 eV either way. Silica's is 9.9 eV against a measured 8.9 (Afanas'ev and Stesmans, 2000)."], "quench_ps": 13.8, "partly_crystallised": false, "density_g_cm3": 3.992, "optical_permittivity_zz": 4.204, "gap_ev": {"r2scan": 3.577, "hse06": 4.638, "dielectric_dependent_pbe0": 5.298, "dielectric_dependent_pbe0_with_vibrations": 5.06}, "cations": {"Nb": {"anions_around": 5.727, "median_bond_angstrom": 1.958}, "Sc": {"anions_around": 6.04, "median_bond_angstrom": 2.127}}, "largest_force_left_ev_angstrom": 0.018, "structure_from_learned_potential": {"lattice_angstrom": [[11.0, 0.0, 0.0], [0.0, 11.0, 0.0], [0.0, 0.0, 11.0]], "sites_fractional": [["Nb", 0.1677, 0.1027, 0.9446], ["Nb", 0.8837, 0.044, 0.0328], ["O", 0.7256, 0.9187, 0.6904], ["Sc", 0.7341, 0.8623, 0.2673], ["Sc", 0.3286, 0.6126, 0.5777], ["O", 0.3635, 0.3134, 0.6953], ["O", 0.6959, 0.5258, 0.3818], ["Sc", 0.6254, 0.1193, 0.4399], ["O", 0.5899, 0.4169, 0.7411], ["O", 0.4771, 0.2454, 0.166], ["Nb", 0.7554, 0.728, 0.9575], ["O", 0.9276, 0.4293, 0.3314], ["O", 0.448, 0.91, 0.7442], ["Sc", 0.705, 0.0979, 0.74], ["Sc", 0.4222, 0.0654, 0.1912], ["Sc", 0.9744, 0.2182, 0.746], ["Sc", 0.0611, 0.6554, 0.6547], ["O", 0.7967, 0.1888, 0.3868], ["O", 0.5705, 0.7445, 0.2957], ["O", 0.0154, 0.5194, 0.5276], ["Nb", 0.93, 0.1164, 0.4643], ["O", 0.1394, 0.4986, 0.9465], ["O", 0.3919, 0.8801, 0.2238], ["O", 0.8884, 0.082, 0.6293], ["O", 0.3132, 0.9152, 0.4506], ["O", 0.0292, 0.2153, 0.3286], ["O", 0.4931, 0.246, 0.4201], ["O", 0.8895, 0.6451, 0.043], ["Nb", 0.848, 0.8635, 0.5782], ["O", 0.2581, 0.6536, 0.4022], ["Sc", 0.3639, 0.3042, 0.3042], ["Sc", 0.4313, 0.0075, 0.9011], ["O", 0.4277, 0.6623, 0.7341], ["Sc", 0.461, 0.4307, 0.0824], ["Sc", 0.5017, 0.3281, 0.582], ["O", 0.0816, 0.817, 0.0278], ["O", 0.6752, 0.8012, 0.0873], ["O", 0.037, 0.1321, 0.0922], ["O", 0.7553, 0.0732, 0.9289], ["Sc", 0.133, 0.0646, 0.2592], ["Sc", 0.4683, 0.2884, 0.8424], ["O", 0.6377, 0.7322, 0.8297], ["O", 0.9561, 0.4187, 0.792], ["O", 0.5261, 0.0229, 0.0516], ["Sc", 0.3188, 0.8004, 0.7863], ["O", 0.2836, 0.4137, 0.1643], ["O", 0.9811, 0.8563, 0.6837], ["O", 0.748, 0.7288, 0.5523], ["O", 0.0832, 0.6012, 0.2162], ["O", 0.2056, 0.9592, 0.8539], ["Sc", 0.9823, 0.7554, 0.1758], ["O", 0.8407, 0.7242, 0.2943], ["Sc", 0.859, 0.6015, 0.4378], ["Sc", 0.1511, 0.827, 0.4413], ["O", 0.9841, 0.7436, 0.4925], ["O", 0.799, 0.2569, 0.7749], ["Sc", 0.4918, 0.7541, 0.1059], ["O", 0.4651, 0.4968, 0.5151], ["O", 0.5447, 0.5958, 0.0298], ["Nb", 0.0514, 0.383, 0.4391], ["O", 0.2015, 0.5269, 0.6782], ["O", 0.8762, 0.9286, 0.1617], ["O", 0.2127, 0.761, 0.6313], ["O", 0.3201, 0.6682, 0.1449], ["O", 0.0598, 0.0064, 0.4309], ["O", 0.9332, 0.3941, 0.0567], ["O", 0.004, 0.6684, 0.8259], ["Nb", 0.2394, 0.5613, 0.2484], ["Sc", 0.2308, 0.4085, 0.8073], ["Sc", 0.0235, 0.853, 0.8595], ["O", 0.4828, 0.7263, 0.5044], ["O", 0.379, 0.8242, 0.9686], ["O", 0.5555, 0.1303, 0.8425], ["O", 0.7967, 0.1683, 0.1272], ["O", 0.2113, 0.4086, 0.3867], ["O", 0.1277, 0.8605, 0.2589], ["O", 0.5859, 0.3394, 0.9798], ["O", 0.3866, 0.4467, 0.9058], ["O", 0.2462, 0.0296, 0.0932], ["O", 0.1278, 0.2455, 0.8435], ["Sc", 0.9121, 0.2912, 0.2012], ["Nb", 0.4635, 0.8734, 0.3971], ["Nb", 0.7695, 0.4282, 0.7479], ["Sc", 0.6293, 0.1743, 0.033], ["O", 0.2848, 0.1441, 0.2988], ["O", 0.627, 0.1917, 0.6066], ["O", 0.5604, 0.9493, 0.5182], ["O", 0.3295, 0.1665, 0.9187], ["O", 0.5735, 0.9996, 0.3008], ["O", 0.796, 0.4868, 0.6003], ["Sc", 0.534, 0.5666, 0.8504], ["Nb", 0.9774, 0.513, 0.9418], ["O", 0.8183, 0.9589, 0.4326], ["Nb", 0.547, 0.5862, 0.3868], ["O", 0.9929, 0.0555, 0.8818], ["Sc", 0.2414, 0.8403, 0.1065], ["Sc", 0.5756, 0.8087, 0.6592], ["O", 0.0142, 0.2596, 0.5614], ["O", 0.8517, 0.8627, 0.9273], ["O", 0.7645, 0.5472, 0.8736], ["O", 0.4619, 0.5004, 0.2694]]}, "structure_after_r2scan": {"lattice_angstrom": [[11.027, 0.022, 0.118], [0.022, 10.795, -0.019], [0.118, -0.019, 11.134]], "sites_fractional": [["Nb", 0.1661, 0.1036, 0.9426], ["Nb", 0.8823, 0.0441, 0.0314], ["O", 0.7201, 0.9194, 0.6893], ["Sc", 0.7334, 0.8629, 0.2687], ["Sc", 0.325, 0.6115, 0.5762], ["O", 0.3677, 0.3159, 0.6999], ["O", 0.6957, 0.5219, 0.3929], ["Sc", 0.627, 0.1168, 0.4391], ["O", 0.5945, 0.4219, 0.74], ["O", 0.4846, 0.2428, 0.1667], ["Nb", 0.752, 0.7244, 0.9602], ["O", 0.9253, 0.4379, 0.3396], ["O", 0.445, 0.9126, 0.7428], ["Sc", 0.703, 0.0976, 0.7411], ["Sc", 0.4214, 0.0631, 0.1885], ["Sc", 0.977, 0.2143, 0.7426], ["Sc", 0.058, 0.6553, 0.6592], ["O", 0.7975, 0.199, 0.3812], ["O", 0.5692, 0.7422, 0.2957], ["O", 0.0252, 0.5236, 0.5251], ["Nb", 0.9277, 0.1174, 0.4594], ["O", 0.1356, 0.4848, 0.9553], ["O", 0.3898, 0.8778, 0.2238], ["O", 0.8923, 0.0734, 0.6241], ["O", 0.311, 0.9192, 0.4487], ["O", 0.0246, 0.2194, 0.3224], ["O", 0.4931, 0.2426, 0.4239], ["O", 0.8893, 0.6465, 0.045], ["Nb", 0.8479, 0.8672, 0.5787], ["O", 0.2587, 0.6561, 0.3996], ["Sc", 0.3705, 0.3039, 0.3065], ["Sc", 0.4286, 0.0058, 0.9032], ["O", 0.4282, 0.6642, 0.7275], ["Sc", 0.4637, 0.4348, 0.0814], ["Sc", 0.5044, 0.3274, 0.5842], ["O", 0.0806, 0.8215, 0.0294], ["O", 0.6769, 0.802, 0.0921], ["O", 0.041, 0.1244, 0.0853], ["O", 0.759, 0.0791, 0.9269], ["Sc", 0.1325, 0.0659, 0.251], ["Sc", 0.4694, 0.2893, 0.8444], ["O", 0.6401, 0.7327, 0.8301], ["O", 0.9561, 0.4108, 0.8002], ["O", 0.5264, 0.0131, 0.0496], ["Sc", 0.3148, 0.8021, 0.7825], ["O", 0.2892, 0.4109, 0.1653], ["O", 0.9688, 0.8429, 0.6922], ["O", 0.744, 0.7348, 0.5472], ["O", 0.0867, 0.6017, 0.2149], ["O", 0.2049, 0.9581, 0.8526], ["Sc", 0.9813, 0.7565, 0.1758], ["O", 0.8411, 0.7232, 0.296], ["Sc", 0.8604, 0.6045, 0.4404], ["Sc", 0.1519, 0.8264, 0.4377], ["O", 0.9815, 0.7512, 0.4921], ["O", 0.8006, 0.256, 0.7625], ["Sc", 0.4938, 0.7627, 0.1036], ["O", 0.4585, 0.4926, 0.5107], ["O", 0.5509, 0.6002, 0.0269], ["Nb", 0.0534, 0.384, 0.4366], ["O", 0.2015, 0.5274, 0.6836], ["O", 0.8747, 0.9298, 0.1631], ["O", 0.2091, 0.7624, 0.6291], ["O", 0.3263, 0.6646, 0.1436], ["O", 0.0576, 0.009, 0.4242], ["O", 0.9238, 0.3925, 0.0684], ["O", 0.0159, 0.6633, 0.8342], ["Nb", 0.2417, 0.56, 0.2477], ["Sc", 0.233, 0.4079, 0.8102], ["Sc", 0.022, 0.8498, 0.8627], ["O", 0.4797, 0.7248, 0.5024], ["O", 0.3779, 0.8193, 0.9637], ["O", 0.5561, 0.1287, 0.8464], ["O", 0.7931, 0.1666, 0.1283], ["O", 0.2141, 0.4082, 0.3847], ["O", 0.1279, 0.8618, 0.2564], ["O", 0.5871, 0.3412, 0.9775], ["O", 0.3874, 0.4523, 0.9081], ["O", 0.2526, 0.0271, 0.0869], ["O", 0.1314, 0.2408, 0.8341], ["Sc", 0.8909, 0.2964, 0.2191], ["Nb", 0.4614, 0.8734, 0.3959], ["Nb", 0.7741, 0.4315, 0.7501], ["Sc", 0.6276, 0.1732, 0.0339], ["O", 0.2837, 0.1448, 0.2932], ["O", 0.6289, 0.1887, 0.6052], ["O", 0.5571, 0.9487, 0.5156], ["O", 0.3295, 0.1715, 0.9207], ["O", 0.5721, 0.9984, 0.2996], ["O", 0.8097, 0.5016, 0.6102], ["Sc", 0.5288, 0.5718, 0.8489], ["Nb", 0.9747, 0.5058, 0.9505], ["O", 0.8134, 0.9657, 0.4314], ["Nb", 0.5471, 0.5836, 0.3868], ["O", 0.9921, 0.0566, 0.8789], ["Sc", 0.2413, 0.8364, 0.1039], ["Sc", 0.5727, 0.8085, 0.6566], ["O", 0.0124, 0.2597, 0.557], ["O", 0.8501, 0.8626, 0.9318], ["O", 0.7711, 0.5455, 0.8804], ["O", 0.4679, 0.4956, 0.2683]]}, "run_times": ["r²SCAN and HSE06 on the channel's crystal in our DFT code (8 atoms): 26 s on 16 vCPUs (Intel Xeon).", "melt and quench of the insulator on the channel with PET-MAD, 10 runs (216 atoms): 394 to 1,164 s each on 16 vCPUs (AMD EPYC, Intel Xeon).", "r²SCAN relaxation of the stack in our DFT code, 10 runs (216 atoms): 135 to 239 s each on 16 vCPUs (AMD EPYC, Intel Xeon).", "melt, quench and vibrations of the glass with PET-MAD, on its energy's gradient, 6 runs (101 atoms): 2,980 to 3,266 s each on 4 vCPUs (AMD EPYC).", "r²SCAN relaxation of the glass in our DFT code, 6 runs (101 atoms): 115 to 374 s each on 16 vCPUs (AMD EPYC, Intel Xeon).", "levels of the glass in our DFT code, once with HSE06 and twice with dielectric-dependent PBE0, 6 runs (101 atoms): 223 to 520 s each on 16 vCPUs (AMD EPYC, Intel Xeon)."]}